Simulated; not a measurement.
{"series": "On fluorinated α-Al₂O₃(0001), with 10.2 F per nm², M(CH₃)₃ hands one CH₃ to one Al atom, and leaves with one of the surface's halogen atoms", "what_changes": "the central atom M", "about": "These values are gathered from the members' own records, and the series may have further members that aren't given here. A pair of members is compared in the methods that have both. The methods disagree on it if two put it in opposite orders, each by more than any stated margin, and it's otherwise too close to tell if one is within that margin. Signs are counted likewise. A percentage is null where the mean size is within the margin. Agreement between methods doesn't show that they're right.", "quantities": [{"quantity": "the largest rise on the whole way from the reactants to the products, any desorption included, in eV", "methods_and_checks": ["A model of a step in thermal atomic layer etching. Materials and reagents are varied systematically, so this pair needn't be a known or workable etch. A star marks what is bound to the surface. Each gas is the one written molecule, though some would condense or form dimers, as those of Al and Ga do strongly. Plane-wave PAW DFT on slabs in the DFT code, with no zero-point terms. A learned potential proposed the structures, r²SCAN+rVV10 converged them, and any other method is a single point on those. This sort missed our check against the temperatures at which chlorosilanes begin to exchange Cl for F on fluoride powders, which tests only an order. Over 14 cases, the path's highest point over the free reagent in r²SCAN+rVV10 put 16 of 22 like pairs (73%) in the measured order, where the mark was 75% and chance gives 50%. No other reagent or sort of surface was tested. Si(CH₃)₄, which doesn't react, lay above SiCl₄ on 5 of the 5 fluorides that have both values, where the mark was 5 of 6. No single step's measured barrier was found. RPBE has no dispersion term, so can put a state that dispersion binds, as it does a large adsorbed molecule, far too high. The methods' agreement is therefore also counted without it. A search with twice the effort and another seed led DFT to a highest saddle or a product over 0.1 eV lower in 8 of 28 repeated cases (by up to 1.19 eV), and to another sort of outcome in 3. On bare oxides alone, it found a lower one in 4 of 7. "], "members": [{"member": "Al", "note": "F* + Al(CH₃)₃ → CH₃* + AlF(CH₃)₂. Al goes to a terminal F of the same Al atom. The Al–F bond is already made at the path's start, and its forming may have a barrier. In r²SCAN+rVV10 this path's own products lie 0.9 eV above the saddle. It's on the prepared surface, which can rebuild to a lower form. In r²SCAN+rVV10 it is the leaving molecule's desorption (with any later settling of the surface), after the exchange, from the most strongly bound state that a separate search found, into which no path was calculated. Along the path alone it's 1.21 eV. Its own record lists a doubt.", "r²SCAN+rVV10": 2.0, "HSE06-D3(BJ)": 1.95, "rev-vdW-DF2": 1.72, "RPBE": 1.03, "ωB97M-V": 1.94}, {"member": "B", "note": "F* + B(CH₃)₃ → CH₃* + BF(CH₃)₂. B goes to a terminal F of the same Al atom. In r²SCAN+rVV10 this path's own products lie 0.1 eV above the saddle. It's on the prepared surface, which can rebuild to a lower form. In r²SCAN+rVV10 it is the leaving molecule's desorption (with any later settling of the surface), after the exchange, from the most strongly bound state that a separate search found, into which no path was calculated. Along the path alone it's 0.50 eV. Its own record lists a doubt.", "r²SCAN+rVV10": 0.93, "HSE06-D3(BJ)": 0.8, "rev-vdW-DF2": 0.72, "RPBE": 0.94, "ωB97M-V": 0.89}, {"member": "Ga", "note": "F* + Ga(CH₃)₃ → CH₃* + GaF(CH₃)₂. Ga goes to a terminal F of the same Al atom. It's on the prepared surface, which can rebuild to a lower form. No path was found."}, {"member": "In", "note": "F* + In(CH₃)₃ → CH₃* + InF(CH₃)₂. In goes to a terminal F of the same Al atom. It's on the prepared surface, which can rebuild to a lower form. No saddle was found on its path, and the barrier is unknown."}], "agreement": {"margin": 0.03, "all methods but RPBE": {"on_each_member's_sign": {"agree": 2, "disagree": 0}, "on_each_pair's_order": {"agree": 1, "disagree": 0}}, "all methods": {"on_each_member's_sign": {"agree": 2, "disagree": 0}, "on_each_pair's_order": {"agree": 1, "disagree": 0}}, "HSE06-D3(BJ) against r²SCAN+rVV10": {"on_each_member's_sign": {"agree": 2, "disagree": 0}, "on_each_pair's_order": {"agree": 1, "disagree": 0}, "mean_difference": -0.09, "mean_absolute_difference_as_percent_of_the_mean_size": 6.1, "mean_absolute_difference_in_changes_between_members_as_percent_of_their_mean_size": 7.5}, "rev-vdW-DF2 against r²SCAN+rVV10": {"on_each_member's_sign": {"agree": 2, "disagree": 0}, "on_each_pair's_order": {"agree": 1, "disagree": 0}, "mean_difference": -0.245, "mean_absolute_difference_as_percent_of_the_mean_size": 16.7, "mean_absolute_difference_in_changes_between_members_as_percent_of_their_mean_size": 6.5}, "ωB97M-V against r²SCAN+rVV10": {"on_each_member's_sign": {"agree": 2, "disagree": 0}, "on_each_pair's_order": {"agree": 1, "disagree": 0}, "mean_difference": -0.05, "mean_absolute_difference_as_percent_of_the_mean_size": 3.4, "mean_absolute_difference_in_changes_between_members_as_percent_of_their_mean_size": 1.9}, "RPBE against r²SCAN+rVV10": {"on_each_member's_sign": {"agree": 2, "disagree": 0}, "on_each_pair's_order": {"agree": 1, "disagree": 0}, "mean_difference": -0.48, "mean_absolute_difference_as_percent_of_the_mean_size": 33.4, "mean_absolute_difference_in_changes_between_members_as_percent_of_their_mean_size": 91.6}}}, {"quantity": "the adsorption energy, in eV", "methods_and_checks": ["A model of a step in thermal atomic layer etching. Materials and reagents are varied systematically, so this pair needn't be a known or workable etch. A star marks what is bound to the surface. Each gas is the one written molecule, though some would condense or form dimers, as those of Al and Ga do strongly. Plane-wave PAW DFT on slabs in the DFT code, with no zero-point terms. A learned potential proposed the structures, r²SCAN+rVV10 converged them, and any other method is a single point on those. This sort missed our check against the temperatures at which chlorosilanes begin to exchange Cl for F on fluoride powders, which tests only an order. Over 14 cases, the path's highest point over the free reagent in r²SCAN+rVV10 put 16 of 22 like pairs (73%) in the measured order, where the mark was 75% and chance gives 50%. No other reagent or sort of surface was tested. Si(CH₃)₄, which doesn't react, lay above SiCl₄ on 5 of the 5 fluorides that have both values, where the mark was 5 of 6. No single step's measured barrier was found. RPBE has no dispersion term, so can put a state that dispersion binds, as it does a large adsorbed molecule, far too high. The methods' agreement is therefore also counted without it. A search with twice the effort and another seed led DFT to a highest saddle or a product over 0.1 eV lower in 8 of 28 repeated cases (by up to 1.19 eV), and to another sort of outcome in 3. On bare oxides alone, it found a lower one in 4 of 7. "], "members": [{"member": "Al", "note": "No reliable value was found."}, {"member": "B", "note": "F* + B(CH₃)₃ → CH₃* + BF(CH₃)₂. It's on the prepared surface, which can rebuild to a lower form. Its own record lists a doubt.", "r²SCAN+rVV10": -0.4, "HSE06-D3(BJ)": -0.34, "rev-vdW-DF2": -0.24, "RPBE": 0.5, "ωB97M-V": -0.41}, {"member": "Ga", "note": "F* + Ga(CH₃)₃ → CH₃* + GaF(CH₃)₂. The gas is bound as an adduct, by its Ga to the surface's F. A ligand has all but passed to the surface. It's on the prepared surface, which can rebuild to a lower form. Its own record lists a doubt.", "r²SCAN+rVV10": -1.06, "HSE06-D3(BJ)": -1.02, "rev-vdW-DF2": -0.83, "RPBE": 0.05, "ωB97M-V": -1.0}, {"member": "In", "note": "F* + In(CH₃)₃ → CH₃* + InF(CH₃)₂. The gas is bound as an adduct, by its In to the surface's F. It's on the prepared surface, which can rebuild to a lower form. Its own record lists a doubt.", "r²SCAN+rVV10": -1.4, "HSE06-D3(BJ)": -1.34, "rev-vdW-DF2": -1.14, "RPBE": -0.28, "ωB97M-V": -1.29}], "agreement": {"margin": 0.03, "all methods but RPBE": {"on_each_member's_sign": {"agree": 3, "disagree": 0}, "on_each_pair's_order": {"agree": 3, "disagree": 0}}, "all methods": {"on_each_member's_sign": {"agree": 1, "disagree": 2}, "on_each_pair's_order": {"agree": 3, "disagree": 0}}, "HSE06-D3(BJ) against r²SCAN+rVV10": {"on_each_member's_sign": {"agree": 3, "disagree": 0}, "on_each_pair's_order": {"agree": 3, "disagree": 0}, "mean_difference": 0.0533, "mean_absolute_difference_as_percent_of_the_mean_size": 5.6, "mean_absolute_difference_in_changes_between_members_as_percent_of_their_mean_size": 2.0}, "rev-vdW-DF2 against r²SCAN+rVV10": {"on_each_member's_sign": {"agree": 3, "disagree": 0}, "on_each_pair's_order": {"agree": 3, "disagree": 0}, "mean_difference": 0.217, "mean_absolute_difference_as_percent_of_the_mean_size": 22.7, "mean_absolute_difference_in_changes_between_members_as_percent_of_their_mean_size": 10.0}, "ωB97M-V against r²SCAN+rVV10": {"on_each_member's_sign": {"agree": 3, "disagree": 0}, "on_each_pair's_order": {"agree": 3, "disagree": 0}, "mean_difference": 0.0533, "mean_absolute_difference_as_percent_of_the_mean_size": 6.3, "mean_absolute_difference_in_changes_between_members_as_percent_of_their_mean_size": 12.0}, "RPBE against r²SCAN+rVV10": {"on_each_member's_sign": {"agree": 1, "disagree": 2}, "on_each_pair's_order": {"agree": 3, "disagree": 0}, "mean_difference": 1.04, "mean_absolute_difference_as_percent_of_the_mean_size": 109.4, "mean_absolute_difference_in_changes_between_members_as_percent_of_their_mean_size": 22.0}}}, {"quantity": "the reaction energy, in eV", "methods_and_checks": ["A model of a step in thermal atomic layer etching. Materials and reagents are varied systematically, so this pair needn't be a known or workable etch. A star marks what is bound to the surface. Each gas is the one written molecule, though some would condense or form dimers, as those of Al and Ga do strongly. Plane-wave PAW DFT on slabs in the DFT code, with no zero-point terms. A learned potential proposed the structures, r²SCAN+rVV10 converged them, and any other method is a single point on those. This sort missed our check against the temperatures at which chlorosilanes begin to exchange Cl for F on fluoride powders, which tests only an order. Over 14 cases, the path's highest point over the free reagent in r²SCAN+rVV10 put 16 of 22 like pairs (73%) in the measured order, where the mark was 75% and chance gives 50%. No other reagent or sort of surface was tested. Si(CH₃)₄, which doesn't react, lay above SiCl₄ on 5 of the 5 fluorides that have both values, where the mark was 5 of 6. No single step's measured barrier was found. RPBE has no dispersion term, so can put a state that dispersion binds, as it does a large adsorbed molecule, far too high. The methods' agreement is therefore also counted without it. A search with twice the effort and another seed led DFT to a highest saddle or a product over 0.1 eV lower in 8 of 28 repeated cases (by up to 1.19 eV), and to another sort of outcome in 3. On bare oxides alone, it found a lower one in 4 of 7. "], "members": [{"member": "Al", "note": "F* + Al(CH₃)₃ → CH₃* + AlF(CH₃)₂. It's on the prepared surface, which can rebuild to a lower form. Its own record lists a doubt.", "r²SCAN+rVV10": -0.43, "HSE06-D3(BJ)": -0.47, "rev-vdW-DF2": -0.48, "RPBE": -0.39, "ωB97M-V": -0.48}, {"member": "B", "note": "F* + B(CH₃)₃ → CH₃* + BF(CH₃)₂. It's on the prepared surface, which can rebuild to a lower form. Its own record lists a doubt.", "r²SCAN+rVV10": 0.1, "HSE06-D3(BJ)": 0.02, "rev-vdW-DF2": 0.04, "RPBE": 0.09, "ωB97M-V": 0.04}, {"member": "Ga", "note": "F* + Ga(CH₃)₃ → CH₃* + GaF(CH₃)₂. It's on the prepared surface, which can rebuild to a lower form. Its own record lists a doubt.", "r²SCAN+rVV10": 0.33, "HSE06-D3(BJ)": 0.29, "rev-vdW-DF2": 0.26, "RPBE": 0.31, "ωB97M-V": 0.31}, {"member": "In", "note": "F* + In(CH₃)₃ → CH₃* + InF(CH₃)₂. It's on the prepared surface, which can rebuild to a lower form. Its own record lists a doubt.", "r²SCAN+rVV10": 0.36, "HSE06-D3(BJ)": 0.35, "rev-vdW-DF2": 0.28, "RPBE": 0.33, "ωB97M-V": 0.39}], "agreement": {"margin": 0.03, "all methods but RPBE": {"on_each_member's_sign": {"agree": 3, "disagree": 0, "too_close_to_tell": 1}, "on_each_pair's_order": {"agree": 5, "disagree": 0, "too_close_to_tell": 1}}, "all methods": {"on_each_member's_sign": {"agree": 3, "disagree": 0, "too_close_to_tell": 1}, "on_each_pair's_order": {"agree": 5, "disagree": 0, "too_close_to_tell": 1}}, "HSE06-D3(BJ) against r²SCAN+rVV10": {"on_each_member's_sign": {"agree": 3, "disagree": 0, "too_close_to_tell": 1}, "on_each_pair's_order": {"agree": 5, "disagree": 0, "too_close_to_tell": 1}, "mean_difference": -0.0425, "mean_absolute_difference_as_percent_of_the_mean_size": 13.9, "mean_absolute_difference_in_changes_between_members_as_percent_of_their_mean_size": 8.1}, "rev-vdW-DF2 against r²SCAN+rVV10": {"on_each_member's_sign": {"agree": 4, "disagree": 0}, "on_each_pair's_order": {"agree": 5, "disagree": 0, "too_close_to_tell": 1}, "mean_difference": -0.065, "mean_absolute_difference_as_percent_of_the_mean_size": 21.3, "mean_absolute_difference_in_changes_between_members_as_percent_of_their_mean_size": 3.8}, "ωB97M-V against r²SCAN+rVV10": {"on_each_member's_sign": {"agree": 4, "disagree": 0}, "on_each_pair's_order": {"agree": 5, "disagree": 0, "too_close_to_tell": 1}, "mean_difference": -0.025, "mean_absolute_difference_as_percent_of_the_mean_size": 13.1, "mean_absolute_difference_in_changes_between_members_as_percent_of_their_mean_size": 11.5}, "RPBE against r²SCAN+rVV10": {"on_each_member's_sign": {"agree": 4, "disagree": 0}, "on_each_pair's_order": {"agree": 5, "disagree": 0, "too_close_to_tell": 1}, "mean_difference": -0.005, "mean_absolute_difference_as_percent_of_the_mean_size": 8.2, "mean_absolute_difference_in_changes_between_members_as_percent_of_their_mean_size": 8.5}}}]}